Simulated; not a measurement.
{"formula": "InP", "space_group": "F-43m", "property": "surface energy and band edges", "of": {"face": "(1 1 0)", "termination": "InP, with InP at 2.08 Å beneath it as cut"}, "method": {"name": "r²SCAN+rVV10 on a slab, with HSE06 for the band edges that are marked so", "program": "dft", "known_error": "In our tests on ten faces, ionisation energies were on average 0.4 eV off in HSE06 and 0.8 in r²SCAN, and up to 1.1 and 1.7 too low (MgO), and seven faces' affinities 0.3 and 0.4 eV off on average, and up to 0.9 and 1.2; the surface energy is untested."}, "notes": ["The cut breaks 8.2 In–P (2.55 Å) bonds per nm², for the two new faces together.", "The slab is bare and stoichiometric. A learned potential (PET-OMat) chose its cut and starting positions, from which r²SCAN+rVV10 relaxed it, with its middle held. A reconstruction may have been missed."], "caution": "The crystal's structure or ground state is in some doubt; see the notes after the results.", "structure": {"cell": {"a": 5.886}, "sites": [["In", "4a", 0, 0, 0], ["P", "4c", 0.25, 0.25, 0.25]], "relaxed_in": "r²SCAN+rVV10", "starting_structure": "a measured one from the Crystallography Open Database", "slab": {"atoms": 20, "thickness_A": 20.8, "surface_cell": {"a": 4.16, "b": 5.89, "gamma": 90.0}}}, "values": {"surface_energy_J_per_m2": 0.85, "ionisation_energy_eV": 5.38, "electron_affinity_eV": 4.32, "ionisation_energy_hse06_eV": 5.57, "electron_affinity_hse06_eV": 4.15, "gap_at_face_eV": 1.06, "tensile_surface_stress_averaged_over_directions_N_per_m": 0.5, "outer_atoms_move_out_from_slab_middle_A": {"In": -0.44, "P": 0.23}}, "measured": ["The measured ionisation energy is 5.69 eV, on the (110) face, from the photoelectric threshold, on a single crystal's cleaved (110) face (Fischer, Physical Review, 1966).", "The measured electron affinity is 4.4 eV, on the (110) face, from the photoelectric threshold, on a single crystal's cleaved (110) face (Fischer, Physical Review, 1966).", "A measured value depends on the face, and on how clean and flat the surface was.", "Measured: electron affinity 4.38 eV (single crystal, (110) face, photoelectric threshold minus gap).", "Measured: ionisation energy 5.69 eV (zincblende, (110) face, 300 K, photoemission).", "Measured: surface energy 0.86 J/m² ((110) face, fracture surface energy).", "Measured: surface energy 0.86 J/m² (single crystal, (110) face, indentation bend fracture)."], "ground_state": {"method": "r²SCAN+rVV10", "program": "dft", "energy_above_hull_meV_per_atom": 0, "magnetic_order": "none"}, "notes_on_the_results": {"notes": ["The remaining notes are on the crystal's structure and ground state.", "At its size, the gap in r²SCAN+rVV10 is typically 20 to 40% too narrow, by our tests, and can be under half the real one."]}, "run_times": {"this_property": ["The learned potential PET-OMat, first guess at the structure, which DFT may not use (2 atoms): 8 s on 4 vCPUs (AMD EPYC).", "The learned potential PET-OMat, screening and relaxations of candidate slabs, 4 runs (at most 128 atoms): from 22 s (1 face) to 74 s (7 faces) on 16 vCPUs (AMD EPYC), summing to 2.6 min.", "r²SCAN+rVV10 relaxation in a fixed cell (14 atoms, 12 k-points, cell with vacuum, 3 steps): 98 s on 4 vCPUs (Intel Xeon).", "r²SCAN+rVV10 relaxation in a fixed cell, 3 runs (cell with vacuum): from 46 s (20 atoms, 12 k-points, 4 steps) to 2.4 min (28 atoms, 9 k-points, 5 steps) on 16 vCPUs, summing to 5.2 min.", "r²SCAN+rVV10 single point, 10 runs: from 5 s (2 atoms, 240 k-points) to 88 s (4 atoms, 2,080 k-points) on 4 vCPUs (Intel Xeon), summing to 6.8 min.", "r²SCAN+rVV10 single point, 6 runs: from 32 s (4 atoms, 2,072 k-points) to 5.3 min (48 atoms, 56 k-points, cell with vacuum) on 16 vCPUs, summing to 13 min.", "r²SCAN+rVV10 single point with band energies, 2 runs (cell with vacuum): 55 s (20 atoms, 20 k-points, bands at 33 k-points) and 98 s (28 atoms, 16 k-points, bands at 28 k-points) on 16 vCPUs (Intel Xeon).", "r²SCAN+rVV10 single point with band energies, 2 runs (2 atoms, bands at 1 k-point): 3 s (7×7×7 k-mesh) and 3 s (5×5×5 k-mesh) on 4 vCPUs (Intel Xeon).", "HSE06 single point with band energies (2 atoms, 7×7×7 k-mesh, bands at 2 k-points): 27 s on 16 vCPUs (Intel Xeon).", "HSE06 single point, 2 runs (9 k-points, cell with vacuum): 83 s (14 atoms) and 2.8 min (20 atoms) on 16 vCPUs (Intel Xeon).", "Together these used 8.2 vCPU-hours.", "These runs were for 4 cuts of its faces together."]}}